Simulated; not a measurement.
{"formula": "CdSiSb2", "space_group": "I-42d", "property": "point defect", "of": {"defect": "Al on Si's site"}, "method": {"name": "HSE06 supercell at one k-point, with the atoms held where r²SCAN+rVV10 left them after a search in PBEsol, and corrected for its size", "program": "VASP 6.6.1, with our DFT code for the band gap and the permittivities, and pydefect 0.10.1 for the correction"}, "notes": ["Charges from +1 to −1 were calculated, in a supercell of 48 atoms whose images lie 11.6 Å apart. There, at one mean-value k-point, away from Γ, VASP relaxed eight defect structures with PBEsol, and then, with r²SCAN+rVV10, the best at each charge that the defect held. A relaxation stops, often at its first step in the second functional, once it is predicted to gain under 4 meV more in the first or 8 meV in the second, and that gain is counted. One that runs out of steps may have up to 50 meV left. The size correction (after Kumagai and Oba) uses a static permittivity of 16.0.", "Only the nearest neighbours are listed, so longer bonds may be left out.", "A shallow level's depth isn't the hybrid's own, since the model takes its mass and permittivity from the study in r²SCAN.", "The remaining notes are on the crystal's structure and ground state.", "Without spin–orbit coupling, a narrow gap in r²SCAN+rVV10 of a compound of Sb, Te, Hg or Tl can be too wide as well as too narrow.", "With spin–orbit coupling a gap in r²SCAN+rVV10 is usually too narrow, so it needn't be nearer the real one than the gap without."], "values": {"host_band_gap_eV": 0.94, "stable_charges": [0, -1], "transition_levels": [{"charges": "0/-1", "above_valence_band_eV": 0.01, "below_conduction_band_eV": 0.93, "kind": "shallow acceptor"}]}, "structure": {"cell": {"a": 6.318, "c": 11.984}, "sites": [["Cd", "4a", 0, 0, 0], ["Si", "4b", 0, 0, 0.5], ["Sb", "8d", 0.2788, 0.25, 0.125]], "relaxed_in": "r²SCAN+rVV10", "starting_structure": "a calculated one from the Alexandria database"}, "ground_state": {"method": "r²SCAN+rVV10", "program": "our DFT code", "energy_above_hull_meV_per_atom": 79, "magnetic_order": "none"}, "notes_on_the_results": {"notes": ["VASP then ran HSE06 on two of the defect's structures and on the perfect cell, with the atoms held. Those are the states that were stable in r²SCAN or might become so, and the hybrid hasn't tested any other charge. The valence-band top is the perfect cell's highest level, moved by r²SCAN's step from its k-point to the true top, and the gap of 0.9 eV is HSE06's by our DFT code. These values leave out spin–orbit coupling, which narrows the ground state's gap by 0.14 eV.", "As the Fermi level rises through the gap, the defect's charge goes from 0 to −1. (0/−1) is shallow: no deeper state of its hole was found, and a hydrogen-like model with a calculated band mass of 0.24 free-electron masses binds it by roughly 0.013 eV. No positive state was found to be stable in the gap.", "Counting from the valence-band top, the study from r²SCAN+rVV10's energies, in the same gap, has (0/−1) shallow, about 0.013 eV from the valence-band top by a hydrogen-like model.", "At a charge of −1, it has 4 Sb at 2.63 Å, where Si had 4 Sb at 2.59 Å."], "on_the_method": {"known_error": "Only two deep acceptors' levels were checked, which were 0.06 and 0.13 eV deeper than measured."}}, "run_times": {"this_property": ["Our DFT code, r²SCAN single point, 2 runs (8 atoms): 6 s (36 k-points) and 9 s (200 k-points) on 4 vCPUs (AMD EPYC).", "Our DFT code, r²SCAN single point with band energies, 2 runs (8 atoms, 5×5×5 k-mesh): 9 s (bands at 3 k-points) and 19 s (bands at 61 k-points) on 4 vCPUs (AMD EPYC).", "Our DFT code, HSE06 single point with band energies (8 atoms, 75 k-points, bands at 2 k-points): 62 s on 16 vCPUs (AMD EPYC).", "Our DFT code, r²SCAN single point with band energies (8 atoms, 75 k-points, bands at 4 k-points): 15 s on 4 vCPUs (Intel Xeon).", "Our DFT code, r²SCAN DFPT Γ-point phonons, permittivity and Born charges with their ground state (8 atoms, 200 k-points, further k-points of its own for the field's response): 1.9 min on 16 vCPUs (Intel Xeon).", "pydefect, finite-size charge corrections, 8 runs: 2 to 3 s each on 4 vCPUs (AMD EPYC), summing to 19 s.", "Its runs, timed or not, include those on the perfect crystal, and the semilocal search for the defect's structures."]}}